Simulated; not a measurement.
{"title": "Self-diffusion of Ti in ordered Ti₂CN, by Ti vacancies", "series": ["Guests in ordered Ti₂CN, on the Ti site"], "method": "Plane-wave PAW DFT in our DFT code, in a neutral periodic cell of the ideal crystal, of fixed size, at 0 K, with no zero-point energy or spin–orbit coupling. The learned potential PET-OMat-S 1.0 proposed starting structures, and gives none of the values. r²SCAN relaxed them with quicker settings: a 2×2×2 k-mesh, a smearing of 0.2 eV, coarser grids, larger cores for a host's late metals, and plane waves that fade out around 390 eV. r²SCAN's energies are single points at those structures, on a 6×6×6 mesh (interpolated from a coarser one) with that cutoff at 510 eV and a search for lower electronic and magnetic states, and are extrapolated from a smearing of 0.1 eV to none. PBEsol, RPBE and optB86b-vdW gave single points on the coarse mesh, with spin only where r²SCAN has moments and with those structures stretched to each one's own lattice, and take r²SCAN's correction for the mesh. HSE06 did likewise at r²SCAN's lattice, for r²SCAN's lowest form and highest saddle alone, though a hybrid on so coarse a mesh is unreliable in a conductor.", "search": "The potential found 26 forms and tried 97 paths between them. r²SCAN then made 15 relaxations, screened the saddles that could matter by single points, and made 11 climbing-image elastic bands, from bent starts. No saddle's vibrations were calculated. The search allows one vacancy, within 5.4 Å of the guest, and at most one host atom on a wrong site, so it leaves out clusters of vacancies. This is diffusion through the perfect lattice, while in a real film grain boundaries are often much faster.", "definitions": "The guest is one marked atom of the host's. The migration barrier is the highest saddle of the lowest path found on which the guest can travel without end, over the defect's lowest form. The activation energy also has the cost of making the vacancy. A removed host atom joins its own pure element (hexagonal close-packed Ti; diamond; N₂ gas), so energies for different sites aren't for one equilibrium. A relaxation volume is by how much the defect would swell the crystal at a fixed shape (which the bulk modulus also assumes), and directions are on the conventional cell's three axes.", "known_errors": "Against measurements, the main method's activation energies with equilibrium vacancies, taken at a pure element's chemical potential or midway between the two and not at these records' narrower limits, were 51% off on average (2.25 eV, and at worst 101% too high, for Mo in MoSi₂) for 10 cases in TiC, ZrC, NbC, NiAl, MoSi₂, TiSi₂, CoSi₂ and TiN, and 9 were too high. That misses our mark for the values. The other functionals erred alike. The cell's size and the search's limits explain a part. The rest, which wasn't tested, is probably that real samples are off stoichiometry, and diffuse by clusters of defects or along boundaries. So diffusion in a real film may be many decades faster. The barrier wasn't checked apart from the other terms. In tests, a final mesh 1.6 times as dense moved 9 barriers by 0.01 eV on average (0.4% of their size, and 0.03 eV at most), and 21 vacancies' formation energies by 0.03 eV on average (1.4% of their size, and 0.13 eV at most). Cells of twice the size moved 14 barriers by 0.09 eV on average (3.0% of their size, and 0.39 eV at most), and 12 vacancies' formation energies by 0.07 eV on average (2.3% of their size, and 0.29 eV at most). VASP in our DFT code's place moved 7 barriers by 0.01 eV on average (0.3% of their size, and 0.02 eV at most), and 4 vacancies' formation energies by 0.01 eV on average (0.3% of their size, and 0.02 eV at most). The search can miss a lower path or form. Of 53 routes that a test searched again, twice as hard and with other potentials, 4 ended with a saddle or a resting form over 0.1 eV lower, and 2 with one that much higher, by up to 23% of the barrier. ", "host": {"name": "ordered Ti₂CN", "structure": "rock salt with C and N in the γ-LiFeO₂ order, as a model of the random alloy", "space_group": "I4_1/amd (141)", "r²SCAN lattice constants, Å": [4.272, 4.272, 8.582], "r²SCAN bulk modulus, GPa": 280, "supercell": "128 sites, at least 12.08 Å from their images", "formation energy, eV per atom": {"r²SCAN": -1.54, "PBEsol": -1.47, "RPBE": -1.24, "optB86b-vdW": -1.49}, "r²SCAN mean Bader charges, e": {"Ti": 1.83, "C": -1.9, "N": -1.76}}, "values": {"migration barrier, eV": {"r²SCAN": 4.57, "PBEsol": 4.67, "RPBE": 4.26, "optB86b-vdW": 4.56, "HSE06": 4.58}, "vacancy's formation energy, eV": {"against pure Ti": {"r²SCAN": 5.65, "PBEsol": 6.03, "RPBE": 5.2, "optB86b-vdW": 5.8}}, "activation energy with equilibrium vacancies, eV": {"against pure Ti": {"r²SCAN": 10.22, "PBEsol": 10.7, "RPBE": 9.46, "optB86b-vdW": 10.35}}, "directions": "That barrier is for travel in all three dimensions.", "agreement": "r²SCAN, PBEsol, RPBE and optB86b-vdW put the migration barrier from 4.26 to 4.67 eV, a spread of 9% of r²SCAN's value."}, "rates": {"about": "Each is log₁₀ of a rate in s⁻¹, as ν exp(−E/kT) with that functional's energy. ν is 7.3 THz, the frequency in a sine-shaped well of the limiting hop's r²SCAN height, length and mass. That leaves out the entropy and the number of equivalent hops, which can add two or more decades, and an error of 0.1 eV is 0.75 decades at 400 °C.", "one vacancy's passages over the highest saddle": {"100 °C": {"r²SCAN": -48.9, "PBEsol": -50.3, "RPBE": -44.6, "optB86b-vdW": -48.7}, "400 °C": {"r²SCAN": -21.4, "PBEsol": -22.1, "RPBE": -19.0, "optB86b-vdW": -21.3}, "800 °C": {"r²SCAN": -8.6, "PBEsol": -9.1, "RPBE": -7.1, "optB86b-vdW": -8.5}}}, "the lowest form, in r²SCAN": {"form": "The guest is on a site of Ti, 0.01 Å from its centre. Empty site: Ti (5.2 Å from the guest).", "guest's nearest atoms' distances, Å": {"C": [2.12, 2.13, 2.14], "N": [2.13, 2.14, 2.17]}, "guest's Bader charge, e": 1.84, "guest's Bader volume, Å³": 7.7, "guest's moment, μB": 0.0, "relaxation volume, Å³": -1.8, "atoms around the guest (x y z from it, Å)": "C -0.01 0.01 2.12; N 2.13 0.01 -0.02; C -0.01 -2.13 -0.02; C -0.01 2.14 -0.02; N -2.14 0.01 -0.02; N 0.00 0.00 -2.17; Ti -0.01 -2.13 2.11; Ti 2.13 -2.13 -0.02; Ti 0.00 2.15 2.11; Ti 2.13 2.14 -0.04; Ti -2.14 -2.13 -0.04; Ti 2.13 0.00 2.15; Ti 0.00 2.13 -2.15; Ti -2.14 2.14 -0.04; Ti -2.15 0.00 2.16; Ti 0.03 -2.13 -2.19; Ti -2.14 0.00 -2.19; Ti 2.13 -0.03 -2.23"}, "the highest saddle, in r²SCAN": {"on a hop in which": "an atom of Ti moves 2.91 Å", "that atom's nearest atoms' distances, Å": {"N": [1.86, 2.28], "C": [1.88, 2.25]}, "guest's nearest atoms' distances, Å": {"N": [1.98, 2.11, 2.18], "C": [2.12, 2.14, 2.16]}, "guest's Bader charge, e": 1.87, "guest's Bader volume, Å³": 7.5, "guest's moment, μB": 0.0, "relaxation volume, Å³": 4.4, "atoms around the guest (x y z from it, Å)": "N -0.25 0.02 -1.97; N 2.11 -0.01 0.04; C -0.01 0.00 2.12; C -0.02 2.14 -0.04; C -0.02 -2.16 -0.02; N -2.18 0.00 -0.02; Ti 2.11 -2.07 -0.11; Ti 2.11 2.07 -0.11; Ti -0.01 2.14 2.08; Ti -0.01 -2.14 2.08; Ti -2.14 0.00 2.11; Ti 2.12 0.00 2.13; Ti -2.16 2.15 -0.07; Ti -2.17 -2.15 -0.05; Ti -0.02 2.15 -2.18; Ti -0.10 -2.26 -2.10; Ti -2.20 0.00 -2.22; Ti 1.03 -0.29 -3.27"}, "path": {"about": "Energies here are r²SCAN's with the quicker settings, over form A, which is the lowest with the final ones. These hops can be repeated without end, and each round advances the guest by 2.14 Å along [1 0 0] on average.", "forms": {"A": {"energy, eV": 0.0, "form": "The guest is on a site of Ti, 0.01 Å from its centre. Empty site: Ti (5.2 Å from the guest)."}, "B": {"energy, eV": -0.02, "form": "The guest is on a site of Ti, 0.07 Å from its centre. Empty site: Ti (3.0 Å from the guest)."}, "C": {"energy, eV": -0.02, "form": "The guest is on a site of Ti, 0.01 Å from its centre. Empty site: Ti (4.4 Å from the guest)."}, "D": {"energy, eV": 0.0, "form": "The guest is on a site of Ti, 0.08 Å from its centre. Empty site: Ti (3.0 Å from the guest)."}}, "hops": [{"from": "B", "to": "C", "in which": "an atom of Ti moves 2.91 Å", "top, eV": 3.83}, {"from": "C", "to": "D", "in which": "an atom of Ti moves 2.91 Å", "top, eV": 4.5}, {"from": "D", "to": "D", "in which": "the guest moves 2.91 Å", "top, eV": 3.86}, {"from": "D", "to": "C", "in which": "an atom of Ti moves 2.91 Å", "top, eV": 4.5}, {"from": "C", "to": "B", "in which": "an atom of Ti moves 2.91 Å", "top, eV": 3.83}]}, "run_times": ["r²SCAN relaxation of the perfect supercell, in our DFT code (128 atoms): 63 s on 16 vCPUs (AMD EPYC).", "r²SCAN single points at the full cutoff, on the fine mesh with a search for lower electronic states, and on the coarse mesh, in our DFT code, 8 runs (127 to 128 atoms): 909 to 1,410 s each on 16 vCPUs (AMD EPYC).", "single points in PBEsol, RPBE, optB86b-vdW, in our DFT code, 3 runs (127 to 128 atoms): 143 to 979 s each on 8 vCPUs (AMD EPYC).", "relaxations of a reference crystal or molecule in each functional, in our DFT code, 8 runs (2 to 8 atoms): 5 to 119 s each on 8 vCPUs (AMD EPYC).", "a search for forms and paths with the learned potential PET-OMat-S 1.0, which only proposes structures (127 atoms): 678 s on 8 vCPUs (AMD EPYC).", "a stretch of the search for the lowest path, which is many r²SCAN relaxations and elastic bands, in our DFT code, 2 runs (127 atoms): 1,154 to 3,031 s each on 16 vCPUs (AMD EPYC).", "single points in HSE06, in our DFT code (127 atoms): 44 s on one H200.", "a search for single sites' forms with the learned potential PET-OMat-S 1.0, which only proposes structures (127 atoms): 212 s on 4 vCPUs (Intel Xeon).", "r²SCAN relaxations of one site, in our DFT code (127 atoms): 420 s on 8 vCPUs (AMD EPYC)."]}